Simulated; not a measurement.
{"formula": "K2Te2O5", "space_group": "P2_1/c", "property": "relaxed structure and formation energy", "method": {"name": "r²SCAN", "program": "our DFT code", "known_error": "On oxides and halides in our tests, it missed measured formation enthalpies by 0.07 eV per atom and volumes by 1% on average. Its competing phases and elements may have used any of our builds. Put on one zero, their energies agreed within 0.13 meV per atom in nine of ten, but about one magnetic run in fifty ended in another state."}, "notes": ["A learned potential took the relaxation's first steps, and DFT finished it. No distortion of lower symmetry was looked for, except any that an order of spins or orbitals brings, so the crystal may be unstable against one.", "The values with spin–orbit coupling rest on a further run, with no atom moved. All the others leave it out. In our tests on six compounds, our DFT code and VASP differed by 0.01 eV per atom on average in the coupling's effect on the formation energy.", "The hull is built from a list of measured and predicted phases of these elements, in the same method. Most of those were relaxed by a learned potential and then loosely by DFT, which in a few left the potential's cell as it was.", "A label such as K1 counts that element's sites, in the structure's order.", "The formation energy is relative to bcc K, trigonal Te and O₂ molecules.", "Our list of phases has no other structure of this formula, so none was compared.", "The gap in r²SCAN is typically 20 to 30% too narrow, by our tests."], "values": {"formation_energy_eV_per_atom": -1.487, "energy_above_hull_meV_per_atom": 0, "cohesive_energy_eV_per_atom": 3.76, "band_gap_eV": 3.85, "gap_is_direct": false, "least_direct_gap_eV": 3.97, "density_g_per_cm3": 4.24, "volume_Å3_per_atom": 17.98, "magnetic_order": "none", "formation_energy_with_spin_orbit_eV_per_atom": -1.475, "band_gap_with_spin_orbit_eV": 3.83, "least_direct_gap_with_spin_orbit_eV": 3.95, "dimensions_of_bonding": 3, "is_polar": false, "nearest_neighbours_Å": {"Te–O": 1.84, "K–O": 2.68}, "neighbours": {"K1": "7 O at 2.68 to 3.07 Å", "K2": "8 O at 2.72 to 3.28 Å [1 more O at 3.90 Å]", "Te1": "3 O (1 at 1.85, 1 at 1.86 and 1 at 1.92 Å) [TeO₃ trigonal pyramid]", "Te2": "4 O at 1.84 to 2.18 Å", "O1 and O4": "1 Te at 1.84 to 1.85 Å and 4 K at 2.68 to 2.86 Å", "O2": "1 Te at 1.86 Å and 2 K at 2.81 and 2.82 Å", "O3": "2 Te at 1.92 and 2.18 Å (130° apart) and 1 K at 2.72 Å", "O5": "2 Te at 1.92 and 2.13 Å (115° apart) and 4 K at 3.03 to 3.28 Å"}, "shortest_distances_of_other_pairs_Å": {"K–K": 3.45, "K–Te": 3.58}, "lowest_mixture_of_other_formulas": [{"formula": "K2Te4O9", "space_group": "P2_1/c", "share_of_atoms": 0.556, "formation_energy_eV_per_atom": -1.331, "structure_is_from": "the Materials Project"}, {"formula": "K2TeO3", "space_group": "P2_1/c", "share_of_atoms": 0.444, "formation_energy_eV_per_atom": -1.638, "structure_is_by_analogy": true}], "energy_above_that_mixture_meV_per_atom": -20}, "structure": {"cell": {"a": 7.749, "b": 15.253, "c": 5.489, "beta": 94.09}, "sites": [["K", "4e", 0.1188, 0.1814, 0.2363], ["K", "4e", 0.3726, 0.0675, 0.7667], ["Te", "4e", 0.1204, 0.5627, 0.7515], ["Te", "4e", 0.4165, 0.6835, 0.1956], ["O", "4e", 0.0519, 0.146, 0.7264], ["O", "4e", 0.1439, 0.5614, 0.4169], ["O", "4e", 0.3173, 0.6358, 0.8382], ["O", "4e", 0.4335, 0.0904, 0.267], ["O", "4e", 0.4445, 0.2448, 1.0019]], "relaxed_in": "r²SCAN", "before_relaxation": {"source": "a calculated one from the Materials Project", "space_group": "P2_1/c", "cell": {"a": 7.73, "b": 15.22, "c": 5.471, "beta": 94.07}, "sites": [["K", "4e", 0.1208, 0.1816, 0.2356], ["K", "4e", 0.374, 0.0674, 0.7657], ["Te", "4e", 0.1191, 0.5624, 0.7524], ["Te", "4e", 0.4139, 0.6835, 0.1988], ["O", "4e", 0.0537, 0.1459, 0.7266], ["O", "4e", 0.1437, 0.5613, 0.4165], ["O", "4e", 0.3153, 0.6361, 0.8395], ["O", "4e", 0.435, 0.0904, 0.2659], ["O", "4e", 0.4467, 0.2444, 0.9989]]}}, "notes_on_the_results": {"notes": ["Through its 3 O, Te1 shares a corner with 1 Te (Te–O–Te 130°). Through its 4 O, Te2 shares corners with 3 Te (Te–O–Te 115 to 130°). That count leaves out K.", "The K₂TeO₃ in the mixture lies 3 meV per atom below a measured form, which is in space group P-3 (COD 2107217).", "The relaxed crystal is itself among the listed phases, one from the Materials Project, and the Materials Project or the COD lists a sample in its space group.", "No moments survive from a start with parallel spins.", "The band gap is indirect, from a point near k = (0.2, 0, −0.25) to a point near k = (0.31, 0, 0.4). The least direct gap lies at a point near k = (0.5, 0, −0.37). Here k is in the reciprocal axes of the conventional cell."]}, "run_times": {"relaxation_and_ground_state": ["The learned potential PET-MAD, first guess at the structure, which DFT may not use (36 atoms): 17 s on 4 vCPUs (AMD EPYC).", "Our DFT code, r²SCAN single point, 3 runs (36 atoms): from 13 s (12 k-points) to 2.3 min (64 k-points) on 4 vCPUs, summing to 3.2 min.", "Our DFT code, r²SCAN relaxation (36 atoms, 18 k-points, 9 steps): 54 s on 4 vCPUs (Intel Xeon 6975P-C).", "Our DFT code, r²SCAN single point with band energies, 2 runs (36 atoms, 18 k-points): 11 s (bands at 30 k-points) and 32 s (bands at 57 k-points) on 16 vCPUs (AMD EPYC).", "Our DFT code, r²SCAN single point with band energies (36 atoms, 18 k-points, bands at 60 k-points): 52 s on 4 vCPUs (AMD EPYC 9R45).", "Our DFT code, r²SCAN+SOC single point with band energies (36 atoms, 12 k-points, bands at 15 k-points): 26 s on 16 vCPUs (AMD EPYC).", "Together these used 40 vCPU-minutes."]}}